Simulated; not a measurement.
{"formula": "Zr2RhPt", "space_group": "Amm2", "property": "electric field gradients and quadrupole couplings", "method": {"name": "r²SCAN", "program": "dft", "known_error": "These runs use's own PAW data, which differ from the ground state's."}, "notes": ["The gradients are for atoms at rest. Vzz is the tensor's principal value of largest size. A coupling is the size of eQVzz/h, for the isotope's tabulated quadrupole moment Q (Stone, IAEA, INDC(NDS)-0833, 2021). A site's number counts its element's sites in the structure's order.", "Spin–orbit coupling is left out, which can move the gradients at and beside Pt. In our tests it moved some heavy elements' by next to nothing, and Bi's in Bi₂Se₃ by over half.", "We haven't compared a gradient at Pt with measurement, so the known error doesn't cover it."], "caution": "Some of these results are doubtful; see the notes after them.", "structure": {"cell": {"a": 4.292, "b": 3.392, "c": 10.248}, "sites": [["Zr", "2a", 0, 0, 0], ["Zr", "2b", 0.5, 0, 0.2843], ["Rh", "2a", 0, 0, 0.7399], ["Pt", "2b", 0.5, 0, 0.5547]], "relaxed_in": "r²SCAN", "starting_structure": "a calculated one from the Open Quantum Materials Database"}, "values": {"sites": {"Zr1": {"Vzz_1e21_V_per_m2": 1.6, "asymmetry": 0.49, "isotope": "91Zr", "quadrupole_coupling_size_MHz": 6.8, "highest_NQR_line_MHz": 1.96}, "Zr2": {"Vzz_1e21_V_per_m2": 1.79, "asymmetry": 0.76, "isotope": "91Zr", "quadrupole_coupling_size_MHz": 7.62, "highest_NQR_line_MHz": 2.1}, "Rh": {"Vzz_1e21_V_per_m2": 6.4, "asymmetry": 0.4}, "Pt": {"Vzz_1e21_V_per_m2": 24.2, "asymmetry": 0.0, "Vzz_axis": "along b"}}}, "ground_state": {"method": "r²SCAN", "program": "dft", "energy_above_hull_meV_per_atom": 11, "magnetic_order": "none"}, "notes_on_the_results": {"notes": ["By Löwdin's projections in the DFT code, Pt's d orbitals hold 8.91 electrons, and dxy + dx²−y² − (dxz + dyz)/2 − dz² is −0.06, with z along the axis of Vzz. These counts move charge from anions to cations, so they compare only between sites with like neighbours, and to about 0.03 electron. A positive imbalance makes Vzz more positive, but uneven p orbitals, which aren't counted, often outweigh it.", "The gradient at Pt is what is left of large parts that cancel.", "At Zr1, Zr2 and Rh, a coarser mesh of k-points may change the gradient by up to a quarter, or by 0.04 × 10²¹ V/m² where it is small."]}, "run_times": {"this_property": ["r²SCAN single point with electric field gradients (4 atoms, 13,068 k-points): 48 s on 16 vCPUs (Intel Xeon).", "r²SCAN single point with electric field gradients on a coarser k-mesh as a check (4 atoms, 4,992 k-points): 84 s on 4 vCPUs (Intel Xeon).", "r²SCAN single point (4 atoms, 3,000 k-points): 51 s on 4 vCPUs (AMD EPYC).", "Together these used 22 vCPU-minutes."]}}